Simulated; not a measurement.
{"formula": "Hg3Se2Cl2", "space_group": "I2_13", "property": "Pockels effect", "method": {"name": "r²SCAN perturbation theory for χ⁽²⁾, the Raman tensors and the Born charges, and r²SCAN+rVV10 finite displacements for the vibrations at Γ, in a clamped cell at 0 K and at low optical frequency", "program": "The DFT code, with our own scripts for combining those by Veithen, Gonze and Ghosez's formula", "known_error": "In our tests on ten bulk crystals with gaps over 1.5 eV in r²SCAN, a main entry was typically 16% from the measured one and 0.6 to 1.3 times it, but three or four times off against films of AlN and GaN, and other entries were rougher."}, "notes": ["r is in Voigt's notation, with x, y and z along a, b and c. Symmetry gives the entries that aren't listed, and all change sign in the inverted crystal.", "Each largest value is over all polarisations of the light and directions of the field. The field's sense, which isn't given, is the one that makes r positive, and its parts' signs follow that.", "A field E changes the refractive index n by −n³rE/2.", "A direction in square brackets is a lattice vector's.", "The tests that give the known error had no compound of Hg.", "The values leave out spin–orbit coupling.", "The remaining notes are on the crystal's structure and ground state.", "The gap in r²SCAN+rVV10 is typically 20 to 30% too narrow, by our tests."], "values": {"largest_r_pm_per_V": 2.7, "largest_n3r_pm_per_V": 35.1, "largest_n3r_over_the_permittivity_along_the_field_pm_per_V": 2.48, "of_the_largest_r": {"light_polarised": "along [111]", "field": "along [111]", "electrons_part_pm_per_V": 0.12, "ions_part_pm_per_V": 2.59, "clamped_permittivity_along_the_field": 14.2, "vibrations_that_give_most": [{"frequency_cm-1": 110, "part_pm_per_V": 1.42, "kinetic_energy": "75% on Cl, 14% on Se and 11% on Hg"}, {"frequency_cm-1": 25, "part_pm_per_V": 1.36, "kinetic_energy": "97% on Hg"}, {"frequency_cm-1": 58, "part_pm_per_V": 1.27, "kinetic_energy": "78% on Hg and 20% on Se"}]}, "r_pm_per_V": {"r41": 2.34}, "electrons_parts_pm_per_V": {"r41": 0.1}, "ions_parts_pm_per_V": {"r41": 2.24}, "refractive_index": 2.351}, "structure": {"cell": {"a": 9.058}, "sites": [["Hg", "12b", 0.3084, 0, 0.25], ["Se", "8a", 0.2768, 0.2768, 0.2768], ["Cl", "8a", 0.0189, 0.0189, 0.0189]], "relaxed_in": "r²SCAN+rVV10", "starting_structure": "a measured one from the Crystallography Open Database"}, "ground_state": {"method": "r²SCAN+rVV10", "program": "dft", "energy_above_hull_meV_per_atom": 0, "magnetic_order": "none"}, "notes_on_the_results": {"notes": ["The electrons' response keeps r²SCAN's own gap, which is about 2.3 eV on its k-mesh, though a mesh can miss the band edges. The cell is clamped, as above its acoustic resonances, so the part that a piezoelectric strain adds is left out.", "An assumed error of 0.06 eV/Å² in the force constants could change the largest r by about 0.36 pm/V.", "The product n³r is largest for about the same light and field as r.", "The ratio of n³r to the clamped permittivity along the field is largest for about the same light and field as r."]}, "run_times": {"this_property": ["r²SCAN DFPT Raman tensors and χ⁽²⁾ with their ground state (14 atoms, 3×3×3 k-mesh, 5×5×5 k-mesh for the density and further k-points of its own for the field's response): 1.8 min on 16 vCPUs (Intel Xeon).", "r²SCAN+rVV10 finite-difference Γ-point phonons with their ground state (14 atoms, 4×4×4 k-mesh): 98 s on 16 vCPUs (Intel Xeon).", "r²SCAN DFPT permittivity and Born charges with their ground state (14 atoms, 4×4×4 k-mesh, further k-points of its own for the field's response): 21 s on 16 vCPUs (AMD EPYC).", "Together these used 60 vCPU-minutes."]}}